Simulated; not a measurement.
{"formula": "SnSe", "space_group": "Cmcm", "property": "phonon-limited carrier mobility", "of": {"carriers": "holes"}, "method": {"name": "An attempt at the Boltzmann equation with all phonons and electron–phonon matrix elements in PBEsol at the structure given", "program": "ABINIT 10.8.3"}, "notes": ["The remaining notes are on the crystal's structure and ground state.", "A real form can lie above another if it is made at high pressure or temperature. DFT can also misrank two forms, as r²SCAN puts rutile above anatase, and hcp Co above bcc."], "caution": "Some of these results are doubtful; see the notes after them.", "values": {"drift_mobility_300K_cm2_per_V_s": null}, "structure": {"cell": {"a": 4.249, "b": 11.787, "c": 4.224}, "sites": [["Sn", "4c", 0, 0.1252, 0.25], ["Se", "4c", 0, 0.3547, 0.25]], "relaxed_in": "r²SCAN+rVV10", "starting_structure": "a calculated one from the Materials Project"}, "ground_state": {"method": "r²SCAN+rVV10", "program": "our DFT code", "energy_above_hull_meV_per_atom": 20, "magnetic_order": "none"}, "notes_on_the_results": {"notes": ["No value is given, since we calculate the scattering in PBEsol, in which this crystal's valence and conduction bands overlap or lie under 0.1 eV apart, or else meet once spin–orbit coupling is added.", "The remaining notes are on the crystal's structure and ground state.", "The crystal lies 20 meV per atom above another structure of this formula, one from the Materials Project in space group Pnma.", "In r²SCAN+rVV10, a gap as narrow as this crystal's is often half the real one, or less."], "on_the_method": {"known_error": "It leaves out defects, dopants, polarons and two-phonon scattering, and our tests, in which ten mobilities came out 0.7 to 3.2 times those measured, had no run that failed a check, as this one did."}}, "run_times": {"this_property": ["ABINIT, PBEsol search for band valleys with its ground state (4 atoms): 68 s on 32 vCPUs (Intel Xeon)."]}}